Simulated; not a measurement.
{"formula": "PdGe", "space_group": "Pnma", "property": "relaxed structure and ground state", "method": {"name": "r²SCAN+rVV10", "program": "dft", "in_general": "The crystal is relaxed with density functional theory in a plane-wave PAW code, using r²SCAN+rVV10, with spin. That is r²SCAN, a meta-GGA functional, with the nonlocal rVV10 term for dispersion forces. DFT starts from a learned potential's guess (PET-MAD or PET-OMat) where that lies near the starting structure, and from the starting structure too where the guess goes far. A few collinear magnetic orders are tried wherever a moment survives, and the relaxation keeps the starting symmetry unless such an order lowers it. All this is at 0 K, for perfectly ordered crystals, without zero-point energy, spin–orbit coupling or a Hubbard U."}, "values": {"volume_Å3_per_atom": 15.94, "density_g_per_cm3": 9.33, "formation_energy_eV_per_atom": -0.434, "cohesive_energy_eV_per_atom": 4.69, "band_gap_eV": 0.0, "magnetic_order": "none"}, "structure": {"cell": {"a": 5.743, "b": 3.556, "c": 6.245}, "sites": [["Pd", "4c", 0.004, 0.25, 0.1904], ["Ge", "4c", 0.1845, 0.25, 0.5784]], "relaxed_in": "r²SCAN+rVV10", "starting_structure": "a measured one from the Crystallography Open Database", "before_relaxation": {"space_group": "Pnma", "cell": {"a": 5.782, "b": 3.481, "c": 6.259}, "sites": [["Pd", "4c", 0.005, 0.25, 0.188], ["Ge", "4c", 0.19, 0.25, 0.575]]}}, "measured": ["Measured at an unlisted temperature: a = 5.782 Å, b = 3.481 Å and c = 6.259 Å (Zeitschrift für Metallkunde 41, 358, 1950; COD 1541126). The relaxed volume is 1.2% larger. In the measured cell, the relaxed fractional coordinates put every atom within 0.04 Å of its measured place."], "notes_on_the_results": {"notes": ["Relaxed PdGe: space group Pnma, 8 atoms in the primitive cell, 15.94 Å³ per atom, 9.33 g/cm³", "Neighbours: Pd has 6 Ge at 2.49 to 2.64 Å and 4 Pd at 2.97 Å. Ge has 6 Pd at 2.49 to 2.64 Å and 2 Ge at 2.93 Å.", "Formation energy: −0.434 eV per atom, from fcc Pd (space group Fm-3m, ferromagnetic in r²SCAN+rVV10, unlike the real metal; the moments lower it by about 10 meV per atom) and Ge (space group Fd-3m).", "Magnetism: no moments. No lower state came from starting with parallel spins.", "Band gap (r²SCAN+rVV10): none, so it is a metal. The density of states at the Fermi level, averaged over about 0.1 eV, is 0.25 per eV per atom."]}, "run_times": {"this_calculation": ["r²SCAN+rVV10 single point, 5 runs (8 atoms): from 7 s (240 k-points, light settings) to 17 s (240 k-points, spin-polarised, light settings) on 4 vCPUs (AMD EPYC), summing to 60 s.", "r²SCAN+rVV10 relaxation, 2 runs (8 atoms): 8 s (320 k-points, 6 steps) and 15 s (672 k-points, 5 steps) on 16 vCPUs (AMD EPYC).", "r²SCAN+rVV10 single point with band energies (8 atoms, 350 k-points, bands at 307 k-points): 8 s on 16 vCPUs (AMD EPYC).", "Together these used 12 vCPU-minutes."]}}